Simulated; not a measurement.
{"formula": "Bi2Se3", "space_group": "C2/m", "property": "point defect", "of": {"defect": "Ni on Bi's site", "site": ["Bi", "4i", 0.0217, 0, 0.2916]}, "method": {"name": "HSE06 supercell at one k-point, with the atoms held where r²SCAN+rVV10 left them after a search in PBEsol, and corrected for its size", "program": "VASP 6.6.1, with our DFT code for the band gap and the permittivities, our DFT code for the step to the valence-band top, and pydefect 0.10.1 for the correction", "known_error": "Twelve levels of V to Ni in five semiconductors, none an oxide or halide, lay 0.2 eV too near the valence band on average and up to 0.75. Any check of this hybrid's levels against measurement, here or in the notes, used r²SCAN's step from the supercell's highest filled level to the valence-band top. None was repeated with the hybrid's own step, which is used here. That step is calculated in our DFT code, and is taken to be the same in VASP. At its one k-point the perfect supercell has relaxed to a structure that differs by 0.05 Å (root mean square) from the crystal's own cell. The band edges are that cell's, and the supercell's may differ, so the levels' places in the gap are less sure."}, "notes": ["Charges from +1 to −3 were calculated, in a supercell of 50 atoms whose images lie 9.6 Å apart. There, at one mean-value k-point, away from Γ, VASP relaxed 25 defect structures with PBEsol, and then, with r²SCAN+rVV10, the best at each charge that the defect held. A relaxation stops, often at its first step in the second functional, once it is predicted to gain under 4 meV more in the first or 8 meV in the second, and that gain is counted. One that runs out of steps may have up to 50 meV left. The size correction (after Kumagai and Oba) uses a static permittivity of 14 to 81 by axis. Of two sites it is on the one that is lowest at a charge of −1, by 0.05 eV in PBEsol. Its other charges were started only there, and on another site its levels may differ.", "Where Ni has a partly filled d or f shell, its levels are less sure, since its structures and spins are r²SCAN's, and a hybrid too can misplace such a shell.", "The remaining notes are on the crystal's structure and ground state.", "The ground state's two gaps alone don't show whether spin–orbit coupling has inverted the bands.", "Without spin–orbit coupling, the gap in r²SCAN+rVV10 of a compound of Pb, Bi or Po can be far wider than the real one, as it is in PbTe and Bi₂Te₃.", "With spin–orbit coupling a gap in r²SCAN+rVV10 is usually too narrow, unless the bands are inverted, so it needn't be nearer the real one than the gap without."], "caution": "Some of these results are doubtful; see the notes after them.", "structure": {"cell": {"a": 14.923, "b": 4.044, "c": 9.557, "beta": 93.8}, "sites": [["Bi", "4i", 0.0217, 0, 0.2916], ["Bi", "4i", 0.2331, 0, 0.6989], ["Se", "4i", 0.1705, 0, 0.1391], ["Se", "4i", 0.3597, 0, 0.5049], ["Se", "4i", 0.4323, 0, 0.1439]], "relaxed_in": "r²SCAN+rVV10", "starting_structure": "a calculated one from the Materials Cloud three-dimensional crystals database, as copied in the data set Massive Atomic Diversity"}, "values": {"host_band_gap_eV": 0.84, "stable_charges": [0, -1], "transition_levels": [{"charges": "0/-1", "above_valence_band_eV": 0.1, "below_conduction_band_eV": 0.74}]}, "ground_state": {"method": "r²SCAN+rVV10", "program": "our DFT code", "energy_above_hull_meV_per_atom": 62, "magnetic_order": "none"}, "notes_on_the_results": {"notes": ["VASP then ran HSE06 on four of the defect's structures and on the perfect cell, with the atoms held. Those are the states that were stable in r²SCAN or might become so, and the hybrid hasn't tested any other charge. The valence-band top is the perfect cell's highest level, moved by HSE06's own step from its k-point to the true top, and the gap of 0.8 eV is HSE06's by our DFT code. These values leave out spin–orbit coupling, which narrows the ground state's gap by 0.23 eV. The step from the perfect cell's highest filled level to the valence-band top is 0.09 eV, by two HSE06 runs in our DFT code on r²SCAN+rVV10's structures: the perfect supercell at its one k-point, and the crystal's own cell on a k-mesh. Having only one k-point shifts that level, usually downwards through the exact exchange, and counting the step from it cancels that error.", "As the Fermi level rises through the gap, the defect's charge goes from 0 to −1. (0/−1) lies 0.10 eV above the valence-band top and 0.74 eV below the conduction-band bottom. No positive state was found to be stable in the gap (though the crossing (+1/0) lies only 0.32 eV inside the valence band).", "Counting from the valence-band top, the study from r²SCAN+rVV10's energies, in the same gap, has (+1/0) at 0.09 eV; (0/−1) at 0.41 eV.", "At a charge of −1, with two unpaired electrons and 83% of the atoms' spin on one Ni, it has 5 Se at 2.42 to 2.73 Å, where Bi had 5 Se at 2.74 to 3.25 Å, and lies 0.5 Å off the site. At a charge of 0, with one unpaired electron and 73% of the atoms' spin on one Ni, it has 5 Se at 2.39 to 2.48 Å, where Bi had 5 Se at 2.74 to 3.25 Å, and lies 0.6 Å off the site.", "Places off the site weren't searched at a charge of −1, and so small an ion may lie lower at one. Only the nearest neighbours are listed, so longer bonds may be left out.", "The remaining notes are on the crystal's structure and ground state.", "The crystal lies 62 meV per atom above another structure of this formula, a measured one (COD 9011965) in space group R-3m."]}, "run_times": {"this_property": ["Our DFT code, r²SCAN single point, 2 runs (10 atoms): 9 s (40 k-points) and 14 s (144 k-points) on 4 vCPUs (AMD EPYC).", "Our DFT code, r²SCAN single point with band energies (10 atoms, 96 k-points, bands at 140 k-points): 14 s on 16 vCPUs (AMD EPYC).", "Our DFT code, r²SCAN single point with band energies, 5 runs (10 atoms): from 15 s (81 k-points, bands at 4 k-points) to 21 s (96 k-points, bands at 39 k-points) on 4 vCPUs (AMD EPYC), summing to 87 s.", "Our DFT code, HSE06 single point with band energies (10 atoms, 60 k-points, bands at 6 k-points): 3.0 min on 16 vCPUs (AMD EPYC).", "Our DFT code, r²SCAN DFPT Γ-point phonons, permittivity and Born charges with their ground state (10 atoms, 144 k-points, further k-points of its own for the field's response): 2.1 min on 16 vCPUs (AMD EPYC).", "pydefect, finite-size charge corrections, 29 runs: 2 to 4 s each on 4 vCPUs, summing to 78 s.", "Our DFT code, HSE06 single point of the perfect supercell for the step to the valence-band top (50 atoms, 1 k-point): 22 s on 16 vCPUs (Intel Xeon).", "Our DFT code, HSE06 single point with band edges for the step to the valence-band top (10 atoms, 84 k-points): 5.7 min on 16 vCPUs (Intel Xeon).", "Its runs, timed or not, include those on the perfect crystal, and the semilocal search for the defect's structures."]}}